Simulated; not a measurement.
{"formula": "Al2SbAs", "space_group": "I-42d", "property": "point defect", "of": {"defect": "interstitial As"}, "method": {"name": "HSE06 supercell at one k-point, with the atoms held where r²SCAN+rVV10 left them after a search in PBEsol, and corrected for its size", "program": "VASP 6.6.1, with our DFT code for the band gap and the permittivities, and pydefect 0.10.1 for the correction", "known_error": "This sort of defect wasn't checked systematically, but donors' levels deeper than 0.1 eV were 0.3 eV from measured ones on average, and anion vacancies' 0.5 eV; it binds localised holes less deeply than our study in r²SCAN, by up to 2 eV in the widest gaps."}, "notes": ["Charges from +3 to −3 were calculated, in a supercell of 48 atoms whose images lie 11.1 Å apart. There, at one mean-value k-point, away from Γ, VASP relaxed 25 defect structures with PBEsol, and then, with r²SCAN+rVV10, the best at each charge that the defect held. A relaxation stops, often at its first step in the second functional, once it is predicted to gain under 4 meV more in the first or 8 meV in the second, and that gain is counted. One that runs out of steps may have up to 50 meV left. The size correction (after Kumagai and Oba) uses a static permittivity of 11.0 to 11.1 by axis.", "Each charge's spin was chosen in PBEsol, at a k-point that splits degenerate levels, so a higher one may be the true one. Only its likeliest places were calculated, so a lower one may have been missed. Only the nearest neighbours are listed, so longer bonds may be left out.", "The remaining notes are on the crystal's structure and ground state.", "The gap in r²SCAN+rVV10 is typically 20 to 30% too narrow, by our tests.", "With spin–orbit coupling a gap in r²SCAN+rVV10 is usually too narrow, so it needn't be nearer the real one than the gap without."], "caution": "Some of these results are doubtful; see the notes after them.", "values": {"host_band_gap_eV": 1.83, "stable_charges": [2, 1, 0, -1], "transition_levels": [{"charges": "+2/+1", "above_valence_band_eV": 0.11, "below_conduction_band_eV": 1.71}, {"charges": "+1/0", "above_valence_band_eV": 0.68, "below_conduction_band_eV": 1.15}, {"charges": "0/-1", "above_valence_band_eV": 0.85, "below_conduction_band_eV": 0.98}]}, "structure": {"cell": {"a": 5.914, "c": 11.784}, "sites": [["Al", "8d", 0.2763, 0.25, 0.125], ["Sb", "4a", 0, 0, 0], ["As", "4b", 0, 0, 0.5]], "relaxed_in": "r²SCAN+rVV10", "starting_structure": "a calculated one from the Alexandria database"}, "ground_state": {"method": "r²SCAN+rVV10", "program": "our DFT code", "energy_above_hull_meV_per_atom": 18, "magnetic_order": "none"}, "notes_on_the_results": {"notes": ["VASP then ran HSE06 on six of the defect's structures and on the perfect cell, with the atoms held. Those are the states that were stable in r²SCAN or might become so, and the hybrid hasn't tested any other charge. The valence-band top is the perfect cell's highest level, moved by r²SCAN's step from its k-point to the true top, and the gap of 1.8 eV is HSE06's by our DFT code. These values leave out spin–orbit coupling, which narrows the ground state's gap by 0.14 eV.", "As the Fermi level rises through the gap, the defect's charge goes from +2 to +1, then 0, then −1. (+2/+1) lies 0.11 eV above the valence-band top and 1.71 eV below the conduction-band bottom. (+1/0) lies 0.68 eV above the valence-band top and 1.15 eV below the conduction-band bottom. (0/−1) lies 0.85 eV above the valence-band top and 0.98 eV below the conduction-band bottom.", "Counting from the valence-band top, the study from r²SCAN+rVV10's energies, in the same gap, has (+2/+1) at 0.12 eV; (+1/0) unsettled at 0.68 eV; (0/−1) at 0.83 eV. That study's energy at a charge of 0 isn't plain r²SCAN's, whose self-interaction tends to spread a carrier. The trapped hole's energy is taken from its orbital, as calculated in the same structure without that carrier.", "At a charge of −1, it has 3 Al at 2.34 to 2.60 Å and 1 As at 2.49 Å, and one As atom has moved 1.3 Å away from it. At a charge of 0, with one unpaired electron and 70% of the atoms' spin on two As and one Sb, it has 3 Al at 2.37 to 2.74 Å and 1 As at 2.42 Å, and one As atom has moved 1.2 Å away from it. At a charge of +1, it has 4 Al at 2.57 to 2.67 Å, 3 Sb at 2.80 to 2.94 Å and 1 As at 3.07 Å. At a charge of +2, with one unpaired electron and 47% of the atoms' spin on one As, it has 4 Al at 2.66 to 2.72 Å, 3 Sb at 2.80 to 2.96 Å and 3 As at 3.10 to 3.15 Å.", "With self-interaction taken out, the study in r²SCAN traps a hole 0.83 eV from the valence-band top, at a charge of 0. Methods can differ by half an eV or more on such a carrier, even on one structure.", "That near the valence-band top, and at so high a charge, (+2/+1) may not lie in the gap at all, given the error of the correction for the cell's size.", "The charge 0 is stable by only 0.08 eV, which is within this method's error, so it may not be stable at all."]}, "run_times": {"this_property": ["Our DFT code, r²SCAN single point, 2 runs (8 atoms): 6 s (75 k-points) and 6 s (200 k-points) on 4 vCPUs.", "Our DFT code, r²SCAN single point with band energies, 3 runs (8 atoms): from 7 s (75 k-points, bands at 49 k-points) to 8 s (5×5×5 k-mesh, bands at 4 k-points) on 4 vCPUs, summing to 22 s.", "Our DFT code, HSE06 single point with band energies (8 atoms, 75 k-points, bands at 2 k-points): 37 s on 16 vCPUs (AMD EPYC).", "Our DFT code, r²SCAN DFPT Γ-point phonons, permittivity and Born charges with their ground state (8 atoms, 75 k-points, 7×7×7 k-mesh for the density and further k-points of its own for the field's response): 34 s on 16 vCPUs (AMD EPYC).", "pydefect, finite-size charge corrections, 37 runs: 2 to 4 s each on 4 vCPUs (AMD EPYC), summing to 99 s.", "Its runs, timed or not, include those on the perfect crystal, and the semilocal search for the defect's structures."]}}